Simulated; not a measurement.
{"formula": "Tl4CrI6", "space_group": "P4/mnc", "property": "relaxed structure and formation energy", "method": {"name": "r²SCAN+U+rVV10 (U = 1 eV on Cr)", "program": "our DFT code", "known_error": "On oxides and halides with a U in our tests, it missed measured formation enthalpies by 0.03 eV per atom and volumes by 2% on average. Its competing phases and elements may have used any of our builds. Put on one zero, their energies agreed within 0.13 meV per atom in nine of ten, but about one magnetic run in fifty ended in another state."}, "notes": ["A learned potential took the relaxation's first steps, and DFT finished it. No distortion of lower symmetry was looked for, except any that an order of spins or orbitals brings, so the crystal may be unstable against one.", "The values with spin–orbit coupling rest on a further run, with no atom moved and the spins started along c. All the others leave it out. In our tests on six compounds, our DFT code and VASP differed by 0.01 eV per atom on average in the coupling's effect on the formation energy.", "The hull is built from a list of measured and predicted phases of these elements, in the same method. Most of those were relaxed by a learned potential and then loosely by DFT, which in a few left the potential's cell as it was.", "The energies of the metals with a U, and of O₂, F₂ and Cl₂, each have a shift that is fitted to measured formation enthalpies.", "A label such as I1 counts that element's sites, in the structure's order.", "The formation energy is relative to hcp Tl, Cr's fitted energy and solid I₂.", "In our tests on five chlorides and bromides, the gap in r²SCAN with a U was up to 1.5 eV too narrow.", "r²SCAN+U+rVV10 can choose the wrong magnetic order, or give one to a crystal that really has none."], "caution": "Some of these results are doubtful; see the notes after them.", "structure": {"cell": {"a": 9.053, "c": 9.65}, "sites": [["Tl", "8g", 0.1427, 0.6427, 0.25], ["Cr", "2a", 0, 0, 0], ["I", "4e", 0, 0, 0.2839], ["I", "8h", 0.142, 0.3033, 0]], "relaxed_in": "r²SCAN+U+rVV10 (U = 1 eV on Cr)", "before_relaxation": {"source": "a calculated one from the Materials Project", "space_group": "P4/mnc", "cell": {"a": 9.33, "c": 9.942}, "sites": [["Tl", "8g", 0.1487, 0.6487, 0.25], ["Cr", "2a", 0, 0, 0], ["I", "4e", 0, 0, 0.2759], ["I", "8h", 0.1357, 0.2936, 0]]}}, "values": {"formation_energy_eV_per_atom": -0.687, "energy_above_hull_meV_per_atom": 0, "band_gap_eV": 0.77, "gap_is_direct": false, "least_direct_gap_eV": 0.8, "density_g_per_cm3": 6.85, "volume_Å3_per_atom": 35.95, "magnetic_order": "ferromagnetic", "kind_of_order_is_decided_in_this_method": false, "net_moment_μB_per_formula_unit": 4.0, "formation_energy_with_spin_orbit_eV_per_atom": -0.62, "band_gap_with_spin_orbit_eV": 0.73, "dimensions_of_bonding": 3, "is_polar": false, "nearest_neighbours_Å": {"Cr–I": 2.74, "Tl–I": 3.43}, "neighbours": {"Tl": "8 I at 3.43 to 3.91 Å and 1 Tl at 3.65 Å", "Cr": "6 I (2 at 2.74 and 4 at 3.03 Å) [CrI₆ octahedron, uneven bonds]", "I1": "1 Cr at 2.74 Å and 4 Tl at 3.50 Å", "I2": "1 Cr at 3.03 Å and 6 Tl (2 at 3.43, 2 at 3.56 and 2 at 3.91 Å)"}, "lowest_mixture_of_other_formulas": [{"formula": "TlI", "space_group": "Cmcm", "share_of_atoms": 0.727, "formation_energy_eV_per_atom": -0.724, "structure_is_from": "the Materials Project"}, {"formula": "CrI2", "space_group": "C2/m", "share_of_atoms": 0.273, "formation_energy_eV_per_atom": -0.569, "structure_is_from": "the Materials Project"}], "energy_above_that_mixture_meV_per_atom": -6}, "measured": ["Measured at an unlisted temperature, in space group Cccm: a = 12.596 Å, b = 12.941 Å and c = 9.602 Å (Zandbergen, Journal of Solid State Chemistry 38, 239, 1981; COD 1528242). The relaxed volume is 1.1% larger. The relaxed crystal is more symmetric than the measured one: its cell's shape differs by strains of up to 1.4%, and its atoms are displaced by up to 0.11 Å.", "Measured on Tl4CrI6 (Cccm): volume 35.57 Å³/atom (diffraction)."], "notes_on_the_results": {"notes": ["Another state ties with parallel spins, which are shown by convention.", "Through its 8 I, Tl shares faces with 7 Tl and 2 Cr, edges with 2 Tl, and corners with 10 Tl and 2 Cr. Through its 6 I, Cr shares faces with 8 Tl, and corners with 8 Tl.", "Another structure of this formula, a measured one (COD 1528242) in space group Cccm, lies 2 meV per atom below the crystal, which counts as a tie, and has nearly the same volume.", "The relaxed crystal is itself among the listed phases, one from the Materials Project, and the Materials Project or the COD lists a sample in its space group.", "The magnetic order is undecided, since the lowest states are too close to rank with confidence. The spins lie 8.0 Å or more apart and hardly couple, so they would be paramagnetic at all but the lowest temperatures.", "The gap depends on the order: in r²SCAN+U+rVV10 and on the same k-points, another state, with opposed spins and no net moment, has a gap that is 0.09 eV wider.", "Occupations of the d shells' natural orbitals, out of 1 for each spin, with U = 1 eV on Cr: Cr, majority 0.99 × 4, 0.37 and minority 0.16, 0.09, 0.04 × 2, 0.02.", "The electrons with a U may settle in several states, and this is the lowest that a search found in this cell.", "The band gap is indirect, from a point near k = (0.16, 0.16, 0) to Γ. At their nearest, the two edges' k-points lie 0.15 Å⁻¹ apart. Both edges of the gap belong to the majority spin. The least direct gap within one spin lies at Γ. Here k is in the reciprocal axes of the conventional cell.", "Spin–orbit coupling changes the gap by at most a third, and on average narrows the direct gaps by under a third of the least one, so the bands are taken not to be inverted by it. Its band edges weren't searched for again with spin–orbit coupling, so its gap with that may be too wide."]}, "run_times": {"relaxation_and_ground_state": ["The learned potential PET-OMat, first guess at the structure, which DFT may not use (22 atoms): 8 s on 4 vCPUs (Intel Xeon).", "Our DFT code, r²SCAN+U+rVV10 single point, 7 runs (spin-polarised): from 14 s (22 atoms, 3×3×3 k-mesh) to 26 s (44 atoms, 16 k-points, light settings) on 16 vCPUs, summing to 2.0 min.", "Our DFT code, r²SCAN+U+rVV10 single point, 2 runs (22 atoms, 8 k-points, spin-polarised, light settings): 22 s each on 4 vCPUs (AMD EPYC).", "Our DFT code, r²SCAN+U+rVV10 search for the lowest filling of the orbitals, 2 runs (22 atoms, 4 k-points, spin-polarised, light settings): 48 to 89 s each on 4 vCPUs (AMD EPYC).", "Our DFT code, r²SCAN+U+rVV10 relaxation, 4 runs (spin-polarised): from 23 s (22 atoms, 54 k-points, 2 steps) to 69 s (22 atoms, 36 k-points, 7 steps) on 16 vCPUs (AMD EPYC), summing to 2.6 min.", "Our DFT code, r²SCAN+U+rVV10 single point with band energies, 3 runs (22 atoms, spin-polarised): from 22 s (3×3×3 k-mesh, bands at 15 k-points) to 50 s (48 k-points, bands at 43 k-points) on 16 vCPUs, summing to 1.7 min.", "Our DFT code, r²SCAN+U+rVV10+SOC single point with band energies (22 atoms, 3×3×3 k-mesh, bands at 15 k-points): 74 s on 16 vCPUs (AMD EPYC).", "Together these used 2.2 vCPU-hours."]}}